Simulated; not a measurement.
{"formula": "Ca3SiO", "space_group": "Pnma", "property": "lattice thermal conductivity", "of": {"temperature_K": 300}, "method": {"name": "the phonons' Boltzmann equation with three-phonon, four-phonon and isotope scattering, and wave-like tunnelling between branches, on forces from r²SCAN", "program": "The DFT code, phono3py 4.13 and FourPhonon 1.3, with our own scripts for the force constants", "known_error": "In our test of r²SCAN near 300 K on 44 crystals that are bonded in three dimensions, it lay typically 13% above single crystals' measured values and 50% above polycrystals', and one in ten was off by a factor of 2."}, "notes": ["The conductivity is a mean over directions, for the perfect lattice as it is at 0 K, whether or not that survives to this temperature.", "The force constants were fitted to the forces in 70 randomly displaced supercells, with Born charges found by perturbation theory with r²SCAN.", "The strongest bonds set the cubic forces' share, which says little of a loosely held atom.", "The carriers' medians are weighted by the heat that each mode carries, and that of the free path needn't be the product of the other two. These medians follow whichever modes still carry the heat, so more scattering can raise them.", "Branches are counted from the lowest at each wavevector.", "The phonons' mesh has 405 wavevectors, and a listed mode's share of the heat is that of all its equivalent wavevectors together. The modes nearest Γ also stand for the longer waves that the mesh misses, so their shares, and those of the lowest frequencies, depend on the mesh. The four-phonon rates are sampled at random, so the lifetime and share of a mode that is scattered mostly that way can be far off.", "Tunnelling between branches is in the conductivity, and is left out of the shares of the heat and of the medians. Tunnelling isn't calculated again for any figure in grains, with one isotope or without four-phonon scattering.", "The grains' walls are taken to scatter every phonon.", "Wavevectors q are in the reciprocal axes of the conventional cell."], "caution": "The crystal's structure or ground state is in some doubt; see the notes after the results.", "values": {"conductivity_W_per_m_K": 3.4, "conductivity_by_axis_W_per_m_K": {"a": 3.3, "b": 3.4, "c": 3.6}, "isotopically_pure_conductivity_W_per_m_K": 3.5, "conductivity_in_100_nm_grains_W_per_m_K": 3.1, "lattice_thermal_diffusivity_mm2_per_s": 1.9, "isochoric_heat_capacity_MJ_per_m3_K": 1.79, "heat_carriers": {"median_free_path_nm": 4.8, "median_speed_km_per_s": 2.8, "median_lifetime_ps": 1.8, "percent_of_heat_capacity_that_carries_half_the_heat": 7.5}, "frequency_below_which_heat_is_carried_cm-1": {"50%": 98, "90%": 282}, "percent_of_heat_by_frequency_cm-1": {"0 to 50": 13, "50 to 100": 39, "100 to 150": 19, "150 to 200": 13, "200 to 250": 6, "250 to 300": 2, "300 to 350": 3, "350 to 400": 4, "over 400": 1}, "percent_of_heat_by_branch": {"1": 5, "2": 11, "3": 9, "4": 6, "5": 5, "6": 7, "7 to 60": 57}, "modes_that_carry_the_most_heat": [{"branch": 2, "at": "q = (0, 0, 1/9)", "equivalent_wavevectors": 2, "frequency_cm-1": 25, "speed_km_per_s": 4.3, "lifetime_ps": 49, "percent_of_heat": 2.5}, {"branch": 3, "at": "q = (0, 1/5, 0)", "equivalent_wavevectors": 2, "frequency_cm-1": 31, "speed_km_per_s": 4.2, "lifetime_ps": 31, "percent_of_heat": 2.1}, {"branch": 6, "at": "q = (0, 1/5, 0)", "equivalent_wavevectors": 2, "frequency_cm-1": 51, "speed_km_per_s": 6.7, "lifetime_ps": 10.0, "percent_of_heat": 1.7}, {"branch": 2, "at": "q = (1/9, 0, 1/9)", "equivalent_wavevectors": 4, "frequency_cm-1": 34, "speed_km_per_s": 4.1, "lifetime_ps": 17, "percent_of_heat": 1.4}, {"branch": 7, "at": "q = (1/9, 1/5, 1/9)", "equivalent_wavevectors": 8, "frequency_cm-1": 75, "speed_km_per_s": 6.1, "lifetime_ps": 3.8, "percent_of_heat": 1.4}, {"branch": 6, "at": "q = (1/9, 0, 1/9)", "equivalent_wavevectors": 4, "frequency_cm-1": 56, "speed_km_per_s": 6.0, "lifetime_ps": 5.2, "percent_of_heat": 0.9}, {"branch": 3, "at": "q = (1/9, 0, 1/9)", "equivalent_wavevectors": 4, "frequency_cm-1": 34, "speed_km_per_s": 4.1, "lifetime_ps": 7.1, "percent_of_heat": 0.6}, {"branch": 8, "at": "q = (2/9, 1/5, 1/9)", "equivalent_wavevectors": 8, "frequency_cm-1": 98, "speed_km_per_s": 5.4, "lifetime_ps": 2.3, "percent_of_heat": 0.5}], "heat_capacity_weighted_anharmonic_linewidth_percent_of_frequency": 2.7, "cubic_forces_at_classical_thermal_displacements_percent_of_harmonic": 14, "four_phonon_percent_of_heat_carrying_phonons_scattering": 16, "tunnelling_percent_of_conductivity": 15}, "structure": {"cell": {"a": 6.638, "b": 9.396, "c": 6.656}, "sites": [["Ca", "4c", -0.0016, 0.25, 0.035], ["Ca", "8d", 0.2366, 0.5177, 0.2634], ["Si", "4c", 0.0055, 0.25, 0.5009], ["O", "4a", 0, 0, 0]], "relaxed_in": "r²SCAN", "starting_structure": "a measured one from the Crystallography Open Database"}, "ground_state": {"method": "r²SCAN", "program": "dft", "energy_above_hull_meV_per_atom": 0, "magnetic_order": "none"}, "notes_on_the_results": {"notes": ["The conductivity would be 20% higher without four-phonon scattering, and 1% lower in the relaxation-time approximation.", "Our own correction for the longest sound waves, which phono3py's mesh samples poorly, gives 5% of the conductivity.", "A separate calculation of its harmonic spectrum, by frozen waves, found no imaginary mode at its own wavevectors.", "The remaining notes are on the crystal's structure and ground state.", "In r²SCAN, a gap as narrow as this crystal's is often half the real one, or less."]}, "run_times": {"this_property": ["Drawing of randomly displaced supercells: 2 s on 4 vCPUs (AMD EPYC).", "r²SCAN single point, 74 runs: from 19 s (60 atoms, 18 k-points) to 1.9 min (100 atoms, 24 k-points) on 16 vCPUs (AMD EPYC), summing to 69 min.", "r²SCAN DFPT permittivity and Born charges with their ground state (20 atoms, 96 k-points, 968-point k-mesh for the density and further k-points of its own for the field's response): 5.1 min on 16 vCPUs (AMD EPYC).", "phono3py and FourPhonon, phonon Boltzmann transport with three-phonon scattering and randomly sampled four-phonon processes, after a fit of force constants to given forces (20 atoms, 405 three-phonon q-points): 4.7 min on 16 vCPUs (Intel Xeon).", "Together these used 21 vCPU-hours."]}}